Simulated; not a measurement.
{"formula": "GaAl3N4", "space_group": "Pm", "property": "point defect", "of": {"defect": "Si on Al's site", "site": ["Al", "1b", 0.9992, 0.5, 0.4989]}, "method": {"name": "r²SCAN supercell at one k-point, searched from several starting structures in PBEsol, corrected for its size, and set against HSE06's band edges", "program": "VASP 6.6.1, with our DFT code for the band edges and the permittivity, and pydefect 0.10.1 for the correction", "known_error": "Twenty donors' levels were 0.15 eV from measured ones on average, but the seven deeper than 0.1 eV were 0.4 off and the worst 1.4; formation energies were 0.5 eV off for Schottky and Frenkel pairs, nearly all in halides, and a like calculation of neutral oxygen vacancies was 0.8 eV off."}, "notes": ["The remaining notes are on the crystal's structure and ground state.", "The gap in r²SCAN is typically 20 to 30% too narrow, by our tests."], "caution": "Some of these results are doubtful; see the notes after them.", "values": {"host_band_gap_eV": 4.93, "stable_charges": [1, 0], "transition_levels": [{"charges": "+1/0", "above_valence_band_eV": 4.88, "below_conduction_band_eV": 0.05, "kind": "shallow donor"}], "formation_energy_with_fermi_level_at_valence_band_top_eV": {"+1": -2.7, "0": 2.18}, "formation_energy_with_fermi_level_in_mid_gap_eV": -0.23, "growth_for_these_energies": {"favours_the_defect": "most", "chemical_potentials_from_elements_at_0_K_eV": {"Si": -1.25, "Al": -1.96}, "in_equilibrium_with": ["elemental Ga", "solid Si₃N₄ from the Materials Project"]}}, "structure": {"cell": {"a": 5.038, "b": 3.125, "c": 5.411, "beta": 90.04}, "sites": [["Ga", "1a", 0, 0, 0], ["Al", "1a", 0.4985, 0, 0.3346], ["Al", "1b", 0.4988, 0.5, 0.8313], ["Al", "1b", 0.9992, 0.5, 0.4989], ["N", "1a", 0.3888, 0, 0.9999], ["N", "1a", 0.8761, 0, 0.3403], ["N", "1b", 0.3768, 0.5, 0.4991], ["N", "1b", 0.8741, 0.5, 0.8255]], "relaxed_in": "r²SCAN", "starting_structure": "a calculated one from the Materials Project"}, "ground_state": {"method": "r²SCAN", "program": "our DFT code", "energy_above_hull_meV_per_atom": 4, "magnetic_order": "none"}, "notes_on_the_results": {"notes": ["Charges from +1 to −1 were calculated, in a supercell of 64 atoms whose images lie 9.7 Å apart. There, at one mean-value k-point, away from Γ, VASP relaxed eleven defect structures with PBEsol, and then, with r²SCAN, the best at each charge that the defect held. A relaxation stops, often at its first step in the second functional, once it is predicted to gain under 4 meV more in the first or 8 meV in the second, and that gain is counted. One that runs out of steps may have up to 50 meV left. The size correction (after Kumagai and Oba) uses a static permittivity of 8.1 to 9.4 by axis. Of three sites it is on the one that is lowest at a charge of +1, by 0.09 and 0.16 eV in PBEsol. Its other charges were started only there, and on another site its levels may differ.", "Aligned by the mean electrostatic potential, HSE06's valence-band top lies 0.64 eV below r²SCAN's, and its conduction-band bottom 0.13 eV above r²SCAN's, whose gap is 4.16 eV with the supercell's settings. Unless it is said below, a deep level stays put while those edges move, so its depth changes by that edge's shift.", "The level (+1/0) is shallow: no deeper state of its electron was found by a search that began in PBEsol, and a hydrogen-like model with a calculated band mass of 0.29 free-electron masses binds it by roughly 0.054 eV.", "At a charge of +1, it has 4 N at 1.78 Å, where Al had 4 N at 1.88 to 1.90 Å.", "These energies put the crystal 4 meV per atom above its competing phases of other formulas, which is within the functional's error, so it is taken as level with them, which narrows the chemical potentials' range or fixes them.", "With the Fermi level at the valence-band top, the formation energy is 8.30 eV at a charge of −1. By these runs that charge is never stable, and in a larger cell the defect may not keep it.", "N₂ is taken as no richer than at 1000 K and 1 bar, and all else is at 0 K. With the Fermi level less than 2.70 eV above the valence-band top its energy is below zero, so it would form until it had pushed the Fermi level back.", "Only the nearest neighbours are listed, so longer bonds may be left out. HSE06 often makes so wide a gap too narrow, by a few tenths of an eV or, in the widest, by over 2 eV, so levels may lie further from one edge or both than is given, and one just inside the true gap may be missed. The edges' error also passes into the formation energies of charged states, and of those with a shallow or localised carrier.", "Another form of this crystal is 3 meV per atom lower, so this one may be unstable to a distortion that this supercell can't hold."]}, "run_times": {"this_property": ["Our DFT code, r²SCAN single point (8 atoms, 108 k-points): 5 s on 4 vCPUs (AMD EPYC 9R45).", "Our DFT code, HSE06 single point with band energies (8 atoms, 72 k-points, bands at 2 k-points): 32 s on 16 vCPUs (Intel Xeon).", "Our DFT code, r²SCAN single point with band energies (8 atoms, 216 k-points, bands at 4 k-points): 9 s on 4 vCPUs (Intel Xeon Platinum 8375C).", "Our DFT code, r²SCAN DFPT Γ-point phonons, permittivity and Born charges with their ground state (8 atoms, 108 k-points, further k-points of its own for the field's response): 11 s on 16 vCPUs (Intel Xeon).", "pydefect, finite-size charge corrections, 13 runs: 2 s each on 4 vCPUs (Intel Xeon), summing to 26 s.", "Its runs, timed or not, include those on the perfect crystal, and any on an element, but not those behind its hull of competing phases."]}}